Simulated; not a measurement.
{"formula": "VW2Pt8", "space_group": "C2/m", "property": "orbital make-up of the electronic states", "method": {"name": "r²SCAN, with Löwdin's projections of the states", "program": "our DFT code", "known_error": "In our tests on 61 crystals, our DFT code and VASP agreed within 0.05 eV on a centre and 1 point on a share nine times in ten, but another choice of orbitals often changes a share by 10 to 60% of itself, and typically moves a centre by 0.1 eV, or by 0.3 for an early metal's d and 0.7 for a metal's p."}, "notes": ["Our DFT code projects the states on free atoms' orbitals, made orthogonal by Löwdin's method, and our own script averages over energy, so counts and shares are approximate.", "The values leave out spin–orbit coupling.", "The remaining notes are on the crystal's structure and ground state.", "r²SCAN can give a metal moments that are too large, or that the real one lacks, and can choose the wrong order."], "structure": {"cell": {"a": 14.164, "b": 3.913, "c": 6.239, "beta": 105.82}, "sites": [["V", "2a", 0, 0, 0], ["W", "4i", 0.2761, 0, 0.3626], ["Pt", "4i", 0.0958, 0, 0.447], ["Pt", "4i", 0.1814, 0, 0.9156], ["Pt", "4i", 0.3614, 0, 0.8097], ["Pt", "4i", 0.4532, 0, 0.2663]], "relaxed_in": "r²SCAN", "starting_structure": "a calculated one from the Alexandria database"}, "values": {"filled_shells": null, "shares_at_the_fermi_level_percent": null}, "ground_state": {"method": "r²SCAN", "program": "our DFT code", "energy_above_hull_meV_per_atom": 60, "magnetic_order": "antiferromagnetic"}, "notes_on_the_results": {"notes": ["A run for this analysis departs from the ground state's: a moment differs by 1.49 μB. So one of the two isn't converged, or they are in different states. For that reason its figures, which follow, don't count as the crystal's values. Filled states per atom, of the shells that this analysis covers, with their centre, and in brackets their mean energies around the 10% and the 90% mark: V 3d, 3.8 electrons at −2.30 eV (−5.68 to −0.29); W 5d, 4.9 electrons at −3.47 eV (−6.75 to −0.49); Pt 5d, 8.9 electrons at −4.01 eV (−6.51 to −1.34). Energies are from the Fermi level, and states are counted down to −12 eV, or −17 for V 3d and W 5d. A shell may have gaps between its marks, and a little weight in a distant band can pull either one far out.", "A run for this analysis departs from the ground state's: a moment differs by 1.49 μB. So one of the two isn't converged, or they are in different states. For that reason its figures, which follow, don't count as the crystal's values. States at the Fermi level, per eV and per atom of each element: V 3d 1.738, W 5d 1.154 and Pt 5d 0.593. So the states there are 18% V 3d, 24% W 5d, 49% Pt 5d and 9% in other orbitals. All the states, of both spins, per eV and atom: 0.882 at the Fermi level. Below it they average 0.805 over 0.3 eV and 0.801 over 1.5 eV, and above it 0.859 and 0.869. Within 1.5 eV of the Fermi level, and averaged over about 0.1 eV, that density is highest (1.02) at +0.50 eV. It is lowest (0.66) at −0.35 eV."]}, "run_times": {"this_property": ["Our DFT code, r²SCAN single point with density of states, 4 runs (22 atoms, 1,944-point k-mesh for the density of states, spin-polarised): from 5.5 min (300 k-points) to 20 min (980 k-points) on 16 vCPUs, summing to 51 min."]}}